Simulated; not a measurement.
{"formula": "Na3Gd(BO3)2", "space_group": "P2_1/c", "property": "effective masses", "method": {"name": "r²SCAN without spin–orbit coupling or phonons, as the bare bands' conductivity masses, averaged over each edge's carriers at 300 K", "program": "The DFT code and BoltzTraP2 26.3.1", "known_error": "We have no test on magnets or on bands as narrow as its holes', whose masses depend strongly on the functional, and whose real carriers often hop as small polarons."}, "notes": ["A carrier's mass is the harmonic mean over directions.", "The distance to the next band is the least at one k-point, among the states within 0.1 eV of the edge.", "A density-of-states mass is that of one band with both spins which would hold as many carriers.", "Spin–orbit coupling on its heavy atoms can change the masses markedly.", "The moments are held in their order, which a real crystal may have lost at 300 K. Another order, even of nearly the same energy, can halve or double a heavy mass.", "The remaining notes are on the crystal's structure and ground state.", "The gap in r²SCAN is typically 20 to 30% too narrow, by our tests.", "r²SCAN can choose the wrong magnetic order, or give one to a crystal that really has none."], "caution": "The crystal's structure or ground state is in some doubt; see the notes after the results.", "values": {"electron_mass_mₑ": 0.76, "electron_masses_by_direction_mₑ": {"at 16° from the normal to the ab plane": 0.71, "at 16° from a": 0.76, "along b": 0.81}, "electron_density_of_states_mass_mₑ": 0.65, "effective_density_of_conduction_states_at_300_K_per_cm3": 1.3e+19, "conduction_bottom_at": "Γ", "distance_to_the_next_conduction_band_of_its_spin_eV": 0.12, "distance_to_the_conduction_bottom_of_the_other_spin_eV": 0.0, "hole_mass_mₑ": 3.8, "hole_masses_by_direction_mₑ": {"at 11° from a": 1.5, "along b": 14, "at 11° from the normal to the ab plane": 17}, "hole_density_of_states_mass_mₑ": 3.3, "effective_density_of_valence_states_at_300_K_per_cm3": 1.5e+20, "valence_top_at": "Γ", "distance_to_the_next_valence_band_of_its_spin_eV": 0.0, "distance_to_the_valence_top_of_the_other_spin_eV": 0.16}, "structure": {"cell": {"a": 6.509, "b": 8.681, "c": 11.936, "beta": 122.56}, "sites": [["Na", "4e", 0.0779, 0.1846, 0.1034], ["Na", "4e", 0.0845, 0.0575, 0.3903], ["Na", "4e", 0.3284, 0.7332, 0.8453], ["Gd", "4e", 0.489, 0.6153, 0.6454], ["B", "4e", 0.0825, 0.1017, 0.8631], ["B", "4e", 0.3698, 0.5696, 0.1276], ["O", "4e", 0.1184, 0.6044, 0.629], ["O", "4e", 0.1247, 0.2165, 0.7978], ["O", "4e", 0.2511, 0.5187, 0.4157], ["O", "4e", 0.2881, 0.0788, 0.6184], ["O", "4e", 0.3213, 0.655, 0.0193], ["O", "4e", 0.4976, 0.6367, 0.2527]], "relaxed_in": "r²SCAN", "starting_structure": "a measured one from the Crystallography Open Database"}, "ground_state": {"method": "r²SCAN", "program": "dft", "energy_above_hull_meV_per_atom": 0, "magnetic_order": "ferromagnetic", "kind_of_order_is_decided_in_this_method": false}, "notes_on_the_results": {"notes": ["The remaining notes are on the crystal's structure and ground state.", "The magnetic order is undecided, since the lowest states are too close to rank with confidence."]}, "run_times": {"this_property": ["r²SCAN single point with band energies, 8 runs (48 atoms, 72 k-points, spin-polarised): from 60 s (bands at 35 k-points) to 3.0 min (bands at 160 k-points) on 16 vCPUs (AMD EPYC), summing to 17 min.", "BoltzTraP2, band interpolation and Boltzmann transport (48 atoms, 40 bands, 473 irreducible k-points): 11 s on 4 vCPUs (AMD EPYC).", "Together these used 4.6 vCPU-hours."]}}